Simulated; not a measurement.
{"formula": "BaBAsO5", "space_group": "P3_121", "property": "lattice thermal conductivity", "of": {"temperature_K": 300}, "method": {"name": "the phonons' Boltzmann equation with three-phonon, four-phonon and isotope scattering, and wave-like tunnelling between branches, on forces from r²SCAN", "program": "The DFT code, and phono3py 4.13, with our own scripts for the force constants, the four-phonon rates and the isotopes' scattering", "known_error": "In our test of r²SCAN near 300 K on 44 crystals that are bonded in three dimensions, it lay typically 13% above single crystals' measured values and 50% above polycrystals', and one in ten was off by a factor of 2. Our first tests had four-phonon rates from the quartic constants alone. With this record's method, on r²SCAN's or r²SCAN+rVV10's forces from the DFT code, 68 crystals' conductivities near 300 K lay a median of 12% above their measured values, and missed them by a factor of 1.3 on average. Most of those have no molecular ion."}, "notes": ["The conductivity is a mean over directions, for the perfect lattice as it is at 0 K, whether or not that survives to this temperature.", "The force constants were fitted to the forces in 58 randomly displaced supercells, with Born charges found by perturbation theory with r²SCAN.", "The strongest bonds set the cubic forces' share, which says little of a loosely held atom.", "The carriers' medians are weighted by the heat that each mode carries, and that of the free path needn't be the product of the other two. These medians follow whichever modes still carry the heat, so more scattering can raise them.", "The carriers' speed along a direction is only its part that way, and the figures that name no direction are of the mean.", "Branches are counted from the lowest at each wavevector.", "The phonons' mesh has 343 wavevectors, and a listed mode's share of the heat is that of all its equivalent wavevectors together. The modes nearest Γ also stand for the longer waves that the mesh misses, so their shares, and those of the lowest frequencies, depend on the mesh.", "Tunnelling between branches is in the conductivity, and is left out of the shares of the heat and of the medians.", "The grains' walls are taken to scatter every phonon. The values by axis within one grain have the bulk crystal's tunnelling.", "An element's sites are numbered in the order in which the structure lists them.", "Wavevectors q are in the reciprocal axes of the conventional cell.", "The remaining notes are on the crystal's structure and ground state.", "The gap in r²SCAN is typically 20 to 30% too narrow, by our tests."], "structure": {"cell": {"a": 7.32, "c": 7.122}, "sites": [["Ba", "3a", 0.3905, 0, "1/3"], ["B", "3a", 0.9037, 0, "1/3"], ["As", "3b", 0.3951, 0, "5/6"], ["O", "3b", 0.9715, 0, "5/6"], ["O", "6c", 0.1438, 0.3225, 0.023], ["O", "6c", 0.1508, 0.5845, 0.3151]], "relaxed_in": "r²SCAN", "starting_structure": "a measured one from the Crystallography Open Database"}, "values": {"conductivity_W_per_m_K": 1.9, "conductivity_by_axis_W_per_m_K": {"a": 1.1, "b": 1.1, "c": 3.7}, "isotopically_pure_conductivity_W_per_m_K": 2.0, "conductivity_in_100_nm_grains_W_per_m_K": 1.7, "conductivity_by_axis_within_one_100_nm_grain_W_per_m_K": {"a": 0.86, "b": 0.86, "c": 3.4}, "frequency_below_which_heat_is_carried_in_100_nm_grains_cm-1": {"50%": 109, "90%": 612}, "percent_of_heat_by_the_lowest_three_branches_in_100_nm_grains": 35, "lattice_thermal_diffusivity_mm2_per_s": 0.96, "isochoric_heat_capacity_MJ_per_m3_K": 2.02, "heat_carriers": {"median_free_path_nm": null, "median_speed_km_per_s": 2.5, "median_lifetime_ps": null, "percent_of_heat_capacity_that_carries_half_the_heat": null}, "heat_carriers_along_the_best_direction": {"median_speed_km_per_s": 2.6, "median_lifetime_ps": null, "percent_of_heat_capacity_that_carries_half_the_heat": null}, "heat_carriers_along_the_worst_direction": {"median_speed_km_per_s": 2.0, "median_lifetime_ps": null, "percent_of_heat_capacity_that_carries_half_the_heat": null}, "frequency_below_which_heat_is_carried_cm-1": {"50%": 79, "90%": 581}, "percent_of_heat_by_frequency_cm-1": {"0 to 100": 55, "100 to 200": 14, "200 to 300": 5, "300 to 400": 8, "400 to 500": 3, "500 to 600": 5, "600 to 700": 6, "over 700": 4}, "percent_of_heat_by_branch": {"1": 18, "2": 17, "3": 9, "4": 2, "5": 2, "6": 2, "7 to 72": 49}, "modes_that_carry_the_most_heat": [{"branch": 1, "at": "q = (1/7, 0, 0)", "equivalent_wavevectors": 6, "frequency_cm-1": 21, "speed_km_per_s": 2.5, "lifetime_ps": null, "percent_of_heat": null}, {"branch": 2, "at": "q = (1/7, 0, 0)", "equivalent_wavevectors": 6, "frequency_cm-1": 22, "speed_km_per_s": 2.8, "lifetime_ps": null, "percent_of_heat": null}, {"branch": 3, "at": "q = (1/7, 0, 0)", "equivalent_wavevectors": 6, "frequency_cm-1": 39, "speed_km_per_s": 4.5, "lifetime_ps": null, "percent_of_heat": null}, {"branch": 2, "at": "q = (0, 0, 1/7)", "equivalent_wavevectors": 2, "frequency_cm-1": 19, "speed_km_per_s": 2.8, "lifetime_ps": null, "percent_of_heat": null}, {"branch": 1, "at": "q = (0, 0, 1/7)", "equivalent_wavevectors": 2, "frequency_cm-1": 19, "speed_km_per_s": 2.7, "lifetime_ps": null, "percent_of_heat": null}, {"branch": 1, "at": "q = (1/7, 0, 1/7)", "equivalent_wavevectors": 6, "frequency_cm-1": 28, "speed_km_per_s": 2.6, "lifetime_ps": null, "percent_of_heat": null}, {"branch": 1, "at": "q = (0, 1/7, 1/7)", "equivalent_wavevectors": 6, "frequency_cm-1": 28, "speed_km_per_s": 2.6, "lifetime_ps": null, "percent_of_heat": null}, {"branch": 3, "at": "q = (1/7, 0, 1/7)", "equivalent_wavevectors": 6, "frequency_cm-1": 53, "speed_km_per_s": 4.4, "lifetime_ps": null, "percent_of_heat": null}], "heat_capacity_weighted_anharmonic_linewidth_percent_of_frequency": 2.7, "cubic_forces_at_classical_thermal_displacements_percent_of_harmonic": 14, "four_phonon_percent_of_heat_carrying_phonons_scattering": 11, "tunnelling_percent_of_conductivity": 23}, "ground_state": {"method": "r²SCAN", "program": "dft", "energy_above_hull_meV_per_atom": 0, "magnetic_order": "none"}, "notes_on_the_results": {"notes": ["The isotopes' scattering is by Tamura's formula, with each atom's density of modes from our own sum over 13,888 wavevectors, in place of phono3py's widths.", "The four-phonon rates are our own sum of the golden rule. Beside the quartic constants, their amplitude has the cubic ones in second order, which cancel much of the quartic term where stiff bonds swing.", "Resonances, which the three-phonon rates already count, are subtracted from the four-phonon ones, and a rate that then falls below zero is set to zero.", "In a piezoelectric crystal single modes' lifetimes are sensitive to the dynamical quadrupoles, which are left out. So the listed modes have no lifetimes or shares of the heat, and only the speed is given for the carriers.", "The conductivity would be 12% higher without four-phonon scattering, and 1% lower in the relaxation-time approximation.", "Our own correction for the longest sound waves, which phono3py's mesh samples poorly, gives 10% of the conductivity.", "Tunnelling isn't calculated again for the mean values without four-phonon scattering, with one isotope of each element and in grains, but is held at 0.44 W/(m K).", "By the fitted force constants, the lowest optical mode at Γ is 53 cm⁻¹, moving the atoms mostly perpendicular to c, with 67% of its kinetic energy on O (50% on O3 and 11% on O1) and 32% on As; and the lowest mode of the waves that double the cell, at L, is 46 cm⁻¹, moving the atoms mostly perpendicular to c, with 50% of its kinetic energy on O (31% on O3 and 13% on O2) and 42% on Ba.", "A separate calculation of its harmonic spectrum, by frozen waves, found no imaginary mode at its own wavevectors.", "The remaining notes are on the crystal's structure and ground state.", "The crystal's relaxation began in space group P3_1 with 24 atoms in the primitive cell, and ended within 0.03 Å of the higher symmetry of space group P3_121."]}, "run_times": {"this_property": ["Drawing of randomly displaced supercells: 2 s on 4 vCPUs (Intel Xeon).", "r²SCAN single point, 60 runs: from 7 s (96 atoms, 2 k-points) to 32 s (120 atoms, 2×2×2 k-mesh) on 16 vCPUs (AMD EPYC), summing to 14 min.", "r²SCAN single point, 2 runs (72 atoms, 2 k-points): 15 to 22 s each on 4 vCPUs (AMD EPYC).", "r²SCAN DFPT permittivity and Born charges with their ground state (24 atoms, 4×4×4 k-mesh, further k-points of its own for the field's response): 20 s on 16 vCPUs (AMD EPYC).", "phono3py and our own script, phonon Boltzmann transport with three-phonon scattering and randomly sampled four-phonon processes, after a fit of force constants to given forces (24 atoms, 343 three-phonon q-points): 12 min on 16 vCPUs (AMD EPYC).", "Together these used 7.0 vCPU-hours."]}}